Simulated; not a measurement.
{"material": "Pnma Ni₃B(001) on C2/m TiO(201)", "family": "joints between two conductors", "design": {"substrate": "TiO", "film": "Ni3B", "fit": 1}, "method": "One abrupt interface between two stoichiometric slabs in vacuum, at 0 K, with the film strained to the substrate. Indices are on the axes of each space group's standard setting. Each crystal was relaxed beforehand in r²SCAN+rVV10 in VASP. The learned potential PET-MAD ranked its faces and endings, and with D3 chose the arrangement, and but for magnetic metals and some other magnets set the film's thinning and inner displacements and each slab's far face, which DFT holds as they are. r²SCAN+rVV10 in our DFT code (PAW, 480 eV, dipole correction) relaxed up to 6 Å on each side of the interface, and the same atoms of each slab alone, for up to three pairs of endings. The values are those of the pair with the highest work of separation less the cost of its two cuts, which is the potential's less what the bare slabs gain in DFT.", "check_against_measurements": {"summary": "The works were compared with published values for 30 pairs. The 6 pairs of solid elements, whose values rest on estimated surface energies, were 0.27 J/m² off (root mean square), but the 24 of a metal on a carbide, nitride or boride, mostly measured as liquid drops and then raised by 28% (the median by which the solid metals' calculated surface energies exceed their liquids' measured surface tensions), were 1.3 J/m² too high on average, and their differences hardly beat predicting none (1.15 against 1.26 J/m²). The work functions of 41 faces, nearly all of elements, were 0.31 eV off, and 0.11 eV too low on average. Works between other compounds, and the distance, are unchecked. About a fifth of the library was added after this comparison: most of its magnets, ordered alloys and semimetals, every crystal of over 24 atoms, and those with Pr, Nd or a noble gas.", "properties": {"work of separation": {"bar": "missed, with an error in a change of 1.18 J/m², against a bar of 0.45 and 1.44 for predicting no change", "least_change_taken_as_resolved": "1.45 J/m²"}, "contact potential": {"bar": "missed, with an error in a change of 0.41 eV, against a bar of 0.30 and 0.82 for predicting no change", "least_change_taken_as_resolved": "0.45 eV"}}}, "warnings": ["Nothing tests how far the two crystals would react in time, or whether this interface could be grown. Other faces, endings or oxygen contents can give very different values."], "caution": "Some of these results are doubtful; see the notes after them.", "substrate": {"formula": "TiO", "space_group": "C2/m", "lattice_lengths_A": [9.291, 4.128, 5.825], "face": "(201)", "cells_in_the_ending": 1, "outer_planes_before_relaxing": "TiO, Ti at 0.6 Å, TiO at 1.1 Å, TiO at 1.6 Å", "on_the_relaxed_bare_face": "each element's outermost atom lies at a depth of 0.0 Å for O and 0.4 Å for Ti", "bare_work_function_eV": 3.07}, "film": {"formula": "Ni3B", "space_group": "Pnma", "lattice_lengths_A": [5.139, 6.54, 4.328], "face": "(001)", "cells_in_the_ending": 1, "outer_planes_before_relaxing": "B, NiB at 0.7 Å, Ni₂ at 0.9 Å, Ni₃ at 1.8 Å", "on_the_relaxed_bare_face": "each element's outermost atom lies at a depth of 0.0 Å for B and 0.1 Å for Ni", "note": "The lattice lengths are the unstrained crystal's, and the bare levels the strained film's.", "bare_work_function_eV": 5.16}, "fit": "2 cells of Ni₃B(001) on 2 of TiO(201), with [1-10] along [010], in 69.9 Å² and 176 atoms; the film is strained by +4.9% and −0.8% in the plane and −1.8% along its normal", "values": {"work_of_separation_J_per_m2": 3.79, "shortest_distance_across_A": 1.89, "contact_potential_eV": 2.08}, "standard_errors": {"work_of_separation_J_per_m2": 0.17, "contact_potential_eV": 0.04}, "definitions": {"work_of_separation_J_per_m2": "The energy to part the interface into two relaxed slabs, with the film still strained.", "shortest_distance_across_A": "The shortest distance between an atom of the substrate and one of the film.", "contact_potential_eV": "The film's work function less the substrate's, on the bare faces that join.", "standard_errors": "Rough allowances for tied endings, a field in a slab, charge in r²SCAN's bands or a semimetal's gap on the k-mesh. They aren't statistical, and leave out the method's own error."}, "search": ["the learned potential PET-MAD, with D3's dispersion, relaxed 126 placings of 9 pairs of endings, and has a work of separation of 3.79 J/m² for this one", "TiO ends, before relaxing and in one cell of its face, in TiO, Ti at 0.6 Å, TiO at 1.1 Å, TiO at 1.6 Å", "Ni₃B ends, before relaxing and in one cell of its face, in B, NiB at 0.7 Å, Ni₂ at 0.9 Å, Ni₃ at 1.8 Å"], "other_endings": ["in the same DFT with TiO ending in TiO, TiO at 0.6 Å, Ti at 1.1 Å, TiO at 1.6 Å and Ni₃B ending in NiB, Ni₂ at 0.4 Å, Ni₃ at 1.3 Å, B at 1.6 Å, which ranks 0.21 J/m² behind: contact potential +2.16 eV and work of separation 3.45 J/m², with a bare work function of 2.94 eV for TiO, a bare work function of 5.10 eV for Ni₃B and Ni–O nearest across (its joined cell's furthest atom, of B, moved 2.09 Å; less sure, for a rearranged joined cell and the start of a reaction or of mixing)", "in the same DFT with Ni₃B ending in NiB, Ni₂ at 0.4 Å, Ni₃ at 1.3 Å, B at 1.6 Å, which ranks 0.22 J/m² behind: contact potential +2.03 eV and work of separation 3.41 J/m², with a bare work function of 5.10 eV for Ni₃B and B–O nearest across (its joined cell's furthest atom, of Ti, moved 0.87 Å)", "another pair of endings ties with the first, in this ranking or in the potential's alone, so its values could have come first"], "bonding": "shortest distance across 1.89 Å (Ni–O, the film's atom first); contacts within 1.17 times their covalent radii and 0.7 Å of both atoms' shortest: Ni–O 2.9 per nm² at 1.89–1.94 Å, B–Ti 18.6 per nm² at 2.11–2.62 Å, Ni–Ti 18.6 per nm² at 2.34–3.20 Å", "structure": {"cell_A": [[-8.256, 0.0, 0.0], [-2.064, -8.467, 0.0], [0.0, 0.0, 38.4]], "symbols": "O Ti O Ti O O Ti Ti Ti O O Ti O Ti O O Ti Ti Ti O O Ti O Ti O O Ti Ti Ti O O Ti O Ti O O Ti Ti Ti O O Ti O Ti O O Ti Ti Ti O O Ti O Ti O O Ti Ti Ti O O Ti O Ti O O Ti Ti Ti O O Ti O Ti O O Ti Ti Ti O Ni Ni Ni Ni Ni Ni B B Ni Ni Ni Ni Ni Ni B B Ni Ni Ni Ni Ni Ni B B Ni Ni Ni Ni Ni Ni B B Ni Ni Ni Ni Ni Ni B B Ni Ni Ni Ni Ni Ni B B Ni Ni Ni Ni Ni Ni B B Ni Ni Ni Ni Ni Ni B B Ni Ni Ni Ni Ni Ni B B Ni Ni Ni Ni Ni Ni B B Ni Ni Ni Ni Ni Ni B B Ni Ni Ni Ni Ni Ni B B", "substrate_atoms": 80, "positions_from_the_learned_potential_A": [[-6.19, -6.99, 7.06], [-4.14, -7.31, 7.15], [-6.2, -0.63, 7.61], [-6.2, -2.46, 8.24], [-4.13, -2.56, 8.11], [-6.19, -4.44, 8.45], [-4.13, -4.49, 8.73], [-6.2, -6.43, 8.93], [-4.13, -8.35, 9.51], [-6.2, -8.4, 9.65], [-6.19, -1.93, 10.11], [-4.13, -1.96, 10.12], [-4.13, -3.96, 10.59], [-4.13, -5.93, 11.07], [-6.2, -5.98, 11.14], [-4.13, -7.92, 11.6], [-6.19, -8.01, 11.72], [-6.2, -1.45, 12.14], [-4.13, -3.33, 12.48], [-6.19, -3.44, 12.7], [-4.13, -5.38, 13.08], [-6.19, -5.45, 13.21], [-6.21, -7.42, 13.64], [-4.13, -0.94, 14.1], [-6.19, -0.97, 14.2], [-4.12, -2.96, 14.6], [-6.18, -3.01, 14.75], [-4.13, -4.96, 15.12], [-6.17, -6.83, 15.56], [-4.12, -6.91, 15.66], [-4.13, -0.39, 16.12], [-6.19, -0.41, 16.27], [-6.21, -2.45, 16.64], [-6.16, -4.41, 17.14], [-4.12, -4.58, 17.09], [-6.15, -6.4, 17.58], [-4.15, -6.22, 18.34], [-6.23, -8.46, 18.11], [-6.17, -2.08, 18.6], [-4.14, -2.01, 18.33], [-2.07, -6.99, 7.06], [-8.27, -7.31, 7.15], [-2.07, -0.63, 7.61], [-2.07, -2.46, 8.24], [-8.26, -2.56, 8.11], [-2.07, -4.44, 8.45], [-8.26, -4.49, 8.73], [-2.07, -6.43, 8.93], [-8.26, -8.35, 9.51], [-2.07, -8.4, 9.65], [-2.07, -1.93, 10.11], [-8.26, -1.96, 10.12], [-8.26, -3.96, 10.59], [-8.26, -5.93, 11.07], [-2.07, -5.98, 11.14], [-8.26, -7.92, 11.6], [-2.06, -8.01, 11.72], [-2.07, -1.45, 12.14], [-8.26, -3.33, 12.48], [-2.06, -3.44, 12.7], [-8.26, -5.38, 13.08], [-2.06, -5.45, 13.21], [-2.05, -7.42, 13.64], [-8.25, -0.94, 14.1], [-2.06, -0.99, 14.2], [-8.26, -2.95, 14.6], [-2.06, -3.02, 14.76], [-8.27, -4.94, 15.12], [-2.08, -6.84, 15.56], [-8.25, -6.87, 15.78], [-8.26, -0.4, 16.13], [-2.06, -0.41, 16.27], [-2.05, -2.45, 16.66], [-2.1, -4.41, 17.18], [-8.24, -4.48, 17.07], [-2.1, -6.4, 17.56], [-8.22, -6.28, 18.05], [-8.23, -0.01, 18.11], [-2.12, -2.03, 18.64], [-8.21, -1.95, 18.57], [-6.34, -1.78, 31.34], [-5.74, -6.23, 31.3], [-7.57, -7.86, 31.31], [-7.11, -4.21, 30.64], [-9.04, -5.83, 30.66], [-9.77, -8.38, 30.48], [-5.93, -7.99, 30.28], [-2.62, -6.9, 29.76], [-7.05, -6.5, 29.34], [-7.62, -2.17, 29.3], [-5.65, -0.62, 29.3], [-0.91, -0.04, 28.49], [-9.31, -6.92, 28.51], [-8.58, -4.37, 28.4], [-7.26, -0.5, 28.12], [-7.5, -5.86, 27.52], [-6.2, -2.01, 27.28], [-5.61, -6.33, 27.19], [-7.56, -7.9, 27.2], [-7.17, -4.21, 26.37], [-9.11, -5.78, 26.37], [-9.8, -8.35, 26.28], [-5.96, -7.98, 26.01], [-2.64, -6.85, 25.44], [-7.06, -6.48, 25.17], [-7.63, -2.15, 25.08], [-5.69, -0.58, 25.07], [-0.88, -0.1, 24.32], [-9.29, -6.91, 24.27], [-8.61, -4.35, 24.17], [-7.27, -0.49, 23.95], [-7.52, -5.8, 23.34], [-6.26, -1.99, 23.01], [-5.63, -6.27, 22.97], [-7.6, -7.86, 22.92], [-7.27, -4.14, 22.0], [-9.13, -5.72, 22.11], [-9.84, -8.38, 22.13], [-5.92, -7.96, 21.99], [-2.47, -6.75, 21.3], [-6.86, -6.62, 20.77], [-7.85, -1.96, 20.64], [-5.71, -0.56, 20.63], [-3.04, -8.31, 20.21], [-9.15, -7.13, 20.14], [-8.5, -3.84, 19.13], [-8.25, -8.35, 18.74], [-8.23, -5.26, 20.36], [-3.25, -6.01, 31.34], [-0.58, -2.0, 31.3], [-2.41, -3.63, 31.31], [-4.02, -8.45, 30.64], [-3.88, -1.59, 30.66], [-4.61, -4.15, 30.48], [-9.03, -3.75, 30.28], [-5.72, -2.67, 29.76], [-1.89, -2.26, 29.34], [-4.53, -6.41, 29.3], [-2.55, -4.86, 29.3], [-6.07, -4.28, 28.49], [-4.15, -2.68, 28.51], [-3.42, -0.14, 28.4], [-4.17, -4.73, 28.12], [-2.34, -1.63, 27.52], [-3.1, -6.24, 27.28], [-8.71, -2.1, 27.19], [-2.4, -3.67, 27.2], [-4.07, -8.44, 26.37], [-3.94, -1.55, 26.37], [-4.64, -4.11, 26.28], [-9.06, -3.74, 26.01], [-5.74, -2.62, 25.44], [-1.9, -2.25, 25.17], [-4.53, -6.39, 25.08], [-2.6, -4.81, 25.07], [-6.11, -4.24, 24.21], [-4.12, -2.75, 24.22], [-3.45, -0.16, 24.19], [-4.2, -4.75, 23.84], [-2.41, -1.76, 23.31], [-3.08, -6.27, 23.12], [-8.74, -2.17, 22.92], [-2.39, -3.81, 22.83], [-4.05, -8.46, 22.32], [-4.07, -1.48, 22.19], [-4.77, -4.03, 22.01], [-9.08, -3.71, 21.29], [-5.96, -2.56, 21.12], [-2.03, -2.16, 21.08], [-4.37, -6.32, 20.89], [-2.32, -4.81, 20.28], [-6.15, -4.35, 19.87], [-4.21, -2.69, 20.09], [-3.25, -0.14, 20.24], [-4.25, -4.61, 20.12], [-4.14, -8.38, 18.54]], "relaxed_positions_A": [[-6.19, -6.99, 7.06], [-4.14, -7.31, 7.15], [-6.2, -0.63, 7.61], [-6.2, -2.46, 8.24], [-4.13, -2.56, 8.11], [-6.19, -4.44, 8.45], [-4.13, -4.49, 8.73], [-6.2, -6.43, 8.93], [-4.13, -8.35, 9.51], [-6.2, -8.4, 9.65], [-6.19, -1.93, 10.11], [-4.13, -1.96, 10.12], [-4.13, -3.96, 10.59], [-4.13, -5.93, 11.07], [-6.2, -5.98, 11.14], [-4.13, -7.92, 11.6], [-6.19, -8.01, 11.72], [-6.2, -1.45, 12.14], [-4.13, -3.33, 12.48], [-6.19, -3.44, 12.7], [-4.13, -5.38, 13.08], [-6.19, -5.45, 13.21], [-6.2, -7.43, 13.64], [-4.13, -0.95, 14.09], [-6.19, -1.03, 14.2], [-4.13, -2.98, 14.56], [-6.19, -3.08, 14.81], [-4.13, -4.98, 15.14], [-6.19, -6.83, 15.55], [-4.13, -6.93, 15.65], [-4.14, -0.38, 16.12], [-6.2, -0.43, 16.26], [-6.21, -2.46, 16.68], [-6.16, -4.42, 17.16], [-4.12, -4.66, 17.12], [-6.19, -6.42, 17.6], [-4.16, -6.21, 18.43], [-6.25, -8.49, 18.15], [-6.26, -2.08, 18.64], [-4.13, -2.0, 18.35], [-2.07, -6.99, 7.06], [-8.27, -7.31, 7.15], [-2.07, -0.63, 7.61], [-2.07, -2.46, 8.24], [-8.26, -2.56, 8.11], [-2.07, -4.44, 8.45], [-8.26, -4.49, 8.73], [-2.07, -6.43, 8.93], [-8.26, -8.35, 9.51], [-2.07, -8.4, 9.65], [-2.07, -1.93, 10.11], [-8.26, -1.96, 10.12], [-8.26, -3.96, 10.59], [-8.26, -5.93, 11.07], [-2.07, -5.98, 11.14], [-8.26, -7.92, 11.6], [-2.06, -8.01, 11.72], [-2.07, -1.45, 12.14], [-8.26, -3.33, 12.48], [-2.06, -3.44, 12.7], [-8.26, -5.38, 13.08], [-2.06, -5.45, 13.21], [-2.06, -7.43, 13.64], [-8.26, -0.94, 14.08], [-2.07, -1.04, 14.19], [-8.26, -2.97, 14.55], [-2.06, -3.09, 14.81], [-8.26, -4.97, 15.12], [-2.07, -6.82, 15.56], [-8.25, -6.92, 15.76], [-8.27, -0.39, 16.1], [-2.08, -0.41, 16.23], [-2.06, -2.46, 16.67], [-2.06, -4.43, 17.18], [-8.24, -4.56, 17.07], [-2.07, -6.41, 17.57], [-8.18, -6.2, 18.23], [-8.25, 0.0, 18.1], [-2.12, -2.02, 18.6], [-8.26, -1.97, 18.47], [-6.34, -1.81, 31.42], [-5.73, -6.27, 31.38], [-7.56, -7.89, 31.39], [-7.11, -4.25, 30.71], [-9.04, -5.86, 30.74], [-9.77, -8.42, 30.56], [-5.93, -8.02, 30.36], [-2.62, -6.94, 29.84], [-7.04, -6.53, 29.42], [-7.62, -2.21, 29.38], [-5.64, -0.66, 29.37], [-0.91, -0.08, 28.57], [-9.31, -6.95, 28.58], [-8.58, -4.41, 28.48], [-7.26, -0.53, 28.2], [-7.5, -5.9, 27.6], [-6.19, -2.04, 27.36], [-5.61, -6.37, 27.27], [-7.55, -7.94, 27.28], [-7.17, -4.24, 26.44], [-9.1, -5.82, 26.45], [-9.8, -8.38, 26.35], [-5.96, -8.01, 26.08], [-2.64, -6.88, 25.51], [-7.05, -6.52, 25.25], [-7.63, -2.19, 25.15], [-5.69, -0.61, 25.15], [-0.89, -0.12, 24.38], [-9.29, -6.94, 24.35], [-8.6, -4.4, 24.24], [-7.26, -0.53, 24.02], [-7.51, -5.86, 23.4], [-6.23, -2.03, 23.11], [-5.62, -6.33, 23.05], [-7.6, -7.92, 23.01], [-7.24, -4.21, 22.1], [-9.15, -5.76, 22.19], [-9.84, -8.37, 22.22], [-5.96, -8.03, 22.02], [-2.5, -6.77, 21.33], [-6.9, -6.57, 20.95], [-7.69, -1.95, 20.96], [-5.62, -0.51, 20.64], [-2.99, -8.38, 20.26], [-9.14, -7.16, 20.2], [-8.55, -3.62, 19.43], [-8.28, -8.35, 18.7], [-8.27, -5.22, 20.44], [-3.24, -6.05, 31.42], [-0.57, -2.04, 31.38], [-2.4, -3.66, 31.39], [-4.01, -8.48, 30.71], [-3.88, -1.63, 30.74], [-4.61, -4.18, 30.56], [-9.02, -3.79, 30.36], [-5.71, -2.7, 29.84], [-1.88, -2.3, 29.42], [-4.52, -6.44, 29.38], [-2.55, -4.89, 29.37], [-6.07, -4.31, 28.57], [-4.15, -2.72, 28.58], [-3.42, -0.17, 28.48], [-4.16, -4.77, 28.2], [-2.34, -1.66, 27.6], [-3.1, -6.27, 27.36], [-8.7, -2.13, 27.27], [-2.39, -3.71, 27.28], [-4.07, -8.48, 26.44], [-3.94, -1.59, 26.45], [-4.64, -4.15, 26.35], [-9.05, -3.78, 26.08], [-5.74, -2.65, 25.51], [-1.89, -2.28, 25.25], [-4.53, -6.42, 25.15], [-2.59, -4.84, 25.15], [-6.09, -4.28, 24.29], [-4.12, -2.78, 24.3], [-3.46, -0.19, 24.25], [-4.19, -4.79, 23.9], [-2.41, -1.77, 23.37], [-3.08, -6.31, 23.18], [-8.76, -2.21, 23.05], [-2.4, -3.82, 22.89], [-4.06, -8.47, 22.35], [-4.04, -1.54, 22.22], [-4.74, -4.06, 22.06], [-9.08, -3.74, 21.48], [-5.84, -2.53, 21.19], [-1.95, -2.18, 21.09], [-4.39, -6.3, 20.96], [-2.31, -4.84, 20.35], [-6.17, -4.34, 19.93], [-4.18, -2.7, 20.11], [-3.2, -0.08, 20.27], [-4.24, -4.6, 20.14], [-4.15, -8.37, 18.52]], "largest_force_eV_per_A": 0.055}, "notes_on_the_results": {"warnings": ["The joined cell has rearranged, moving an atom of B in Ni₃B by 1.9 Å, and another search could end elsewhere.", "The crystals have begun to react or mix, and the values include that. These atoms have lost at least half of their shortest bonds to their own crystal, and are bonded to the other: 1 B of Ni₃B (from Ni to Ti).", "Alone, the slab of Ni₃B has rearranged, moving an atom of B by 1.8 Å. Its bare levels are that slab's, and the work is measured against it."]}, "run_times": ["structure search with the learned potential PET-MAD and D3 (176 atoms): 1,135 s on 16 vCPUs (AMD EPYC).", "r²SCAN+rVV10 relaxation of a slab in our DFT code, 7 runs (80 to 176 atoms): 65 to 559 s each on 16 vCPUs (AMD EPYC).", "r²SCAN+rVV10 single point of a slab in our DFT code, 7 runs (80 to 176 atoms): 54 to 481 s each on 16 vCPUs (AMD EPYC)."]}